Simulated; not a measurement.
{"formula": "SmAlO3", "space_group": "Pnma", "property": "relaxed structure and ground state", "method": {"name": "rev-vdW-DF2", "program": "VASP 6.6.1", "in_general": "The crystal is relaxed with density functional theory in VASP, a plane-wave PAW code, using rev-vdW-DF2, a nonlocal van der Waals functional, with spin. DFT starts from a learned potential's guess (PET-MAD or PET-OMat) where that lies near the starting structure, and from the starting structure too where the guess goes far. A few collinear magnetic orders are tried wherever a moment survives, and the relaxation keeps the starting symmetry unless such an order lowers it. All this is at 0 K, for perfectly ordered crystals, without zero-point energy, spin–orbit coupling or a Hubbard U. VASP gives the energies, forces and stresses, and our own optimiser moves the atoms and the cell, with the stress corrected for the finite cutoff.", "caveats": ["Holding 4f in the core can leave false steps in formation energy against La and Lu, which keep it in the valence. We haven't measured them in rev-vdW-DF2. A frozen 4f shell overstates the lanthanides' contraction. In our r²SCAN tests against measured cells, insulators' volumes were typically 2% too large with Pr or Nd and 1 to 2% too small with Dy to Tm, against 0.5% too large with Y, La or Lu.", "Our PAW files hold the 4f electrons of Sm in the core, as those of a trivalent ion, so its 4f moments and levels are left out unless a method treats that shell by name."]}, "notes": ["Sm is calculated as trivalent, with its 4f electrons held in the core, so their moment and levels are left out.", "Holding 4f in the core can leave false steps in formation energy against La and Lu, which keep it in the valence. We haven't measured them in rev-vdW-DF2. A frozen 4f shell overstates the lanthanides' contraction. In our r²SCAN tests against measured cells, insulators' volumes were typically 2% too large with Pr or Nd and 1 to 2% too small with Dy to Tm, against 0.5% too large with Y, La or Lu."], "structure": {"cell": {"a": 5.313, "b": 7.495, "c": 5.298}, "sites": [["Sm", "4c", 0.0318, 0.25, 0.4924], ["Al", "4a", 0, 0, 0], ["O", "4c", 0.4888, 0.25, 0.5694], ["O", "8d", 0.2206, 0.5371, 0.7213]], "relaxed_in": "rev-vdW-DF2", "starting_structure": "a measured one from the Crystallography Open Database", "before_relaxation": {"space_group": "Pnma", "cell": {"a": 5.29, "b": 7.474, "c": 5.291}, "sites": [["Sm", "4c", 0.024, 0.25, 0.495], ["Al", "4a", 0, 0, 0], ["O", "4c", 0.4903, 0.25, 0.5644], ["O", "8d", 0.223, 0.5335, 0.7234]]}}, "values": {"volume_Å3_per_atom": 10.55, "density_g_per_cm3": 7.09, "formation_energy_eV_per_atom": -3.505, "band_gap_eV": 4.73, "least_direct_gap_eV": 4.73, "magnetic_order_without_4f_moments": "none"}, "measured": ["Measured at an unlisted temperature: a = 5.290 Å, b = 7.474 Å and c = 5.291 Å (Marezio et al., Journal of Solid State Chemistry 4, 11, 1972; COD 1524853). The relaxed volume is 0.8% larger. In the measured cell, the relaxed fractional coordinates put every atom within 0.05 Å of its measured place."], "notes_on_the_results": {"notes": ["Relaxed SmAlO₃: space group Pnma, 20 atoms in the primitive cell, 10.55 Å³ per atom, 7.09 g/cm³", "Neighbours: Sm has 10 O at 2.33 to 2.98 Å [2 more O at 3.11 Å]. Al has 6 O at 1.91 Å [AlO₆ octahedron]. O1 has 2 Al at 1.91 Å (158° apart) and 4 Sm (2 at 2.33 to 2.46 and 2 at 2.91 to 2.98 Å). O2 has 2 Al at 1.91 Å (159° apart) and 3 Sm (1 at 2.37, 1 at 2.52 and 1 at 2.67 Å). The shortest Sm–Al distance is 3.11 Å, Sm–Sm 3.69 Å and Al–Al 3.75 Å.", "Formation energy: −3.505 eV per atom, from rhombohedral Sm (space group R-3m), fcc Al (space group Fm-3m) and O₂ molecules.", "Magnetism: no moments survive from a start with parallel spins. Sm's 4f moment is left out, since its 4f electrons are held in the core.", "Band gap (rev-vdW-DF2): 4.73 eV, direct, at Γ. The valence bands are as high at the zone-boundary point k = (0.5, 0, 0.5), to within 0.01 eV. Here k is in the reciprocal axes of the conventional cell."]}, "run_times": {"this_calculation": ["The learned potential PET-OMat, first guess at the structure, which DFT may not use (20 atoms): 14 s on 4 vCPUs (AMD EPYC).", "VASP, rev-vdW-DF2 single point, 2 runs (20 atoms): 35 s (24 k-points, spin-polarised, light settings) and 66 s (96 k-points) on 32 vCPUs.", "The learned potential PET-OMat, finite-difference Hessian to precondition DFT's relaxation (20 atoms): 10 s on 4 vCPUs (Intel Xeon).", "VASP, rev-vdW-DF2 relaxation (20 atoms, 24 k-points, 3 steps): 1.7 min on 32 vCPUs (AMD EPYC).", "VASP, rev-vdW-DF2 single point with band energies (20 atoms, 54 k-points, bands at 87 k-points): 1.9 min on 32 vCPUs (Intel Xeon).", "Together these used 2.8 vCPU-hours."]}}